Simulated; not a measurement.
{"formula": "MgMnPd6", "space_group": "I4mm", "property": "surface energy and work function", "of": {"face": "(1 0 1)", "terminations": ["Pd, with Pd at 0.47 Å, Pd at 0.94 Å and Mg at 1.42 Å beneath it as cut", "Pd, with Pd at 0.48 Å and Mn at 0.95 Å beneath it as cut"]}, "method": {"name": "r²SCAN on a slab", "program": "dft", "known_error": "In our r²SCAN tests on four faces of Fe and Ni, work functions were 0.25 to 1.0 eV too low, and Fe's mean surface energy matched measurement; other magnets' are untested."}, "notes": ["The slab was started in the crystal's magnetic order, and no other was tried at the face.", "The surface stress is rough: in our test on one face of a metal, it went from 0.8 to 1.9 N/m with the mesh and the thickness.", "The moments are sizes, for each element's outermost atoms, however deep those lie. Each is within a sphere whose radius is about 0.4 of its atom's shortest bond, so a change in that bond at the face changes the value by that alone.", "The slab's two sides differ, so its energy and stress are their means, and any pair of numbers is in the order of the terminations.", "The slab is bare and stoichiometric. A learned potential (PET-OMat) chose its cut and starting positions, from which r²SCAN relaxed it, with its middle held. A reconstruction may have been missed, and no other thickness was tried.", "The remaining notes are on the crystal's structure and ground state.", "r²SCAN can give a metal moments that are too large, or that the real one lacks, and can choose the wrong order."], "caution": "The crystal's structure or ground state is in some doubt; see the notes after the results.", "structure": {"cell": {"a": 3.917, "c": 15.693}, "sites": [["Mg", "2a", 0, 0, 0], ["Mn", "2a", 0, 0, 0.2477], ["Pd", "2a", 0, 0, 0.4988], ["Pd", "2a", 0, 0, 0.7495], ["Pd", "4b", 0, 0.5, 0.1255], ["Pd", "4b", 0, 0.5, 0.3727]], "relaxed_in": "r²SCAN", "starting_structure": "a calculated one from the Open Quantum Materials Database", "slab": {"atoms": 24, "thickness_A": 11.4, "surface_cell": {"a": 3.92, "b": 8.32, "gamma": 103.6}}}, "values": {"mean_surface_energy_J_per_m2": 1.76, "work_function_eV": [4.69, 4.62], "mean_tensile_surface_stress_averaged_over_directions_N_per_m": 1.3, "outer_atoms_move_out_from_slab_middle_A": [{"Pd": -0.14}, {"Pd": -0.15}], "moment_within_spheres_of_topmost_atoms_μB": [{"Mn": 4.12}, {"Mn": 4.31}], "their_moment_within_spheres_in_the_crystal_μB": [{"Mn": 4.2}, {"Mn": 4.2}]}, "ground_state": {"method": "r²SCAN", "program": "dft", "energy_above_hull_meV_per_atom": 2, "magnetic_order": "ferromagnetic", "kind_of_order_is_decided_in_this_method": false}, "notes_on_the_results": {"notes": ["The cut breaks 31.6 Pd–Pd (2.75 to 2.79 Å), 12.6 Mg–Pd (2.77 to 2.80 Å) and 12.6 Mn–Pd (2.74 to 2.77 Å) bonds per nm², for the two new faces together.", "Another cut of this face gives 1.74 J/m², as the mean of its two sides.", "The remaining notes are on the crystal's structure and ground state.", "The magnetic order is undecided, since the lowest states are too close to rank with confidence."]}, "run_times": {"this_property": ["The learned potential PET-OMat, first guess at the structure, which DFT may not use (8 atoms): 9 s on 4 vCPUs (AMD EPYC).", "The learned potential PET-OMat, screening and relaxations of candidate slabs, 3 runs (at most 96 atoms): from 26 s (1 face) to 92 s (14 faces) on 16 vCPUs, summing to 2.8 min.", "r²SCAN relaxation in a fixed cell, 4 runs (spin-polarised, cell with vacuum): from 39 s (16 atoms, 100 k-points, 4 steps) to 2.7 min (24 atoms, 50 k-points, 4 steps) on 16 vCPUs, summing to 6.8 min.", "r²SCAN single point, 7 runs (spin-polarised): from 49 s (16 atoms, 196 k-points, cell with vacuum) to 5.3 min (24 atoms, 98 k-points, cell with vacuum) on 16 vCPUs, summing to 16 min.", "Together these used 7.0 vCPU-hours.", "These runs were for 4 cuts of its faces together."]}}